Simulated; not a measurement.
{"formula": "MgNi2Ga5", "space_group": "Immm", "property": "orbital make-up of the electronic states", "method": {"name": "r²SCAN, with Löwdin's projections of the states", "program": "our DFT code", "known_error": "In our tests on 61 crystals, our DFT code and VASP agreed within 0.05 eV on a centre and 1 point on a share nine times in ten, but another choice of orbitals often changes a share by 10 to 60% of itself, and typically moves a centre by 0.1 eV, or by 0.3 for an early metal's d and 0.7 for a metal's p."}, "notes": ["Our DFT code projects the states on free atoms' orbitals, made orthogonal by Löwdin's method, and our own script averages over energy, so counts and shares are approximate.", "A shell's centre is the mean energy of the middle 80% of its filled states, over all its element's atoms, and its marks are the means around their 10% and 90% points. Its count includes its share of the bonds, so a formally empty shell has one too.", "Energies are from the Fermi level, and states are counted down to −12 eV, or −17 for Ga 4s and Ga 4p. A shell may have gaps between its marks, so its centre is a mean and needn't be a level. Weight in a distant band can pull a mark far out, and the centre too.", "Densities of states are of both spins, and are converged to about 5%, except beside narrow peaks and in dips. Those at the Fermi level are averaged over about 0.1 eV, so beside a steep edge they take in its tail.", "The rest of the states lies in shells that aren't named, such as most elements' outer s, or in no orbital, as between the atoms. Most metals' empty p shells aren't projected on, so their neighbours' counts and shares take in part of that weight."], "structure": {"cell": {"a": 3.662, "b": 7.509, "c": 9.034}, "sites": [["Mg", "2a", 0, 0, 0], ["Ni", "4j", 0.5, 0, 0.243], ["Ga", "2d", 0.5, 0, 0.5], ["Ga", "8l", 0, 0.1946, 0.3445]], "relaxed_in": "r²SCAN", "starting_structure": "a calculated one from the Alexandria database"}, "values": {"filled_shells": {"Ni 3d": {"electrons_per_atom": 8.9, "centre_eV": -2.18, "lower_mark_eV": -3.4, "upper_mark_eV": -1.1}, "Ga 4s": {"electrons_per_atom": 1.1, "centre_eV": -6.63, "lower_mark_eV": -10.7, "upper_mark_eV": -2.1}, "Ga 4p": {"electrons_per_atom": 2.3, "centre_eV": -4.11, "lower_mark_eV": -9.1, "upper_mark_eV": -0.8}}, "states_at_the_fermi_level_per_eV_per_atom": 0.34, "mean_states_per_eV_per_atom_in_ranges_from_the_fermi_level": {"−1.5 to 0 eV": 0.55, "−0.3 to 0 eV": 0.36, "0 to 0.3 eV": 0.33, "0 to 1.5 eV": 0.28}, "shares_at_the_fermi_level_percent": {"Ga 4p": 50, "Ni 3d": 27, "Ga 4s": 11, "the rest": 12}, "states_at_the_fermi_level_per_eV_per_atom_of_its_element": {"Ni 3d": 0.36, "Ga 4s": 0.058, "Ga 4p": 0.27}}, "ground_state": {"method": "r²SCAN", "program": "our DFT code", "energy_above_hull_meV_per_atom": 111, "magnetic_order": "none"}, "notes_on_the_results": {"notes": ["Within 1.5 eV of the Fermi level the density of states, per eV and atom and averaged over about 0.1 eV, is highest (1.10) at the lower end of that range. Within 1.5 eV of the Fermi level it is lowest (0.23) at +1.15 eV."]}, "run_times": {"this_property": ["Our DFT code, r²SCAN single point with density of states (8 atoms, 11×11×11 k-mesh, 20×20×20 k-mesh for the density of states): 50 s on 16 vCPUs (AMD EPYC)."]}}